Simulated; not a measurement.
{"formula": "FeSn3Te", "space_group": "Pm-3m", "property": "magnetic ground state among collinear orders", "method": {"name": "r²SCAN+rVV10", "program": "dft", "known_error": "On insulators without a U in our tests, it told rightly whether a magnet has a net moment or is an antiferromagnet in 124 of 135, missed measured ordered moments by 0.4 μB on average, and gave an order to 9 of 22 that really have none. Its competing phases and elements may have used any of our builds. Put on one zero, their energies agreed within 0.13 meV per atom in nine of ten, but about one magnetic run in fifty ended in another state."}, "notes": ["The values leave out spin–orbit coupling.", "r²SCAN puts the magnetic metals Cr, Fe and Co too low in energy beside many of their compounds, so this crystal's energy above the hull may be too high."], "caution": "Some of these results are doubtful; see the notes after them.", "values": {"magnetic_order": "none", "kind_of_order_is_decided_in_this_method": true, "net_moment_μB_per_formula_unit": 0.0}, "structure": {"cell": {"a": 4.952}, "sites": [["Fe", "1a", 0, 0, 0], ["Sn", "3d", 0.5, 0, 0], ["Te", "1b", 0.5, 0.5, 0.5]], "relaxed_in": "r²SCAN+rVV10", "starting_structure": "a calculated one from the Alexandria database"}, "ground_state": {"method": "r²SCAN+rVV10", "program": "dft", "energy_above_hull_meV_per_atom": 182}, "notes_on_the_results": {"notes": ["No lower state came from starting with parallel or opposed spins.", "In r²SCAN+rVV10, a gap as narrow as this crystal's is often half the real one, or less."]}}